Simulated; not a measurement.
{"reaction": "[Ni(H₂O)₆]²⁺ + C₂F₃O₂⁻ ⇌ [Ni(C₂F₃O₂)(H₂O)₅]⁺ + H₂O", "what": "Binding of C₂F₃O₂⁻, to give Ni(II) with 1 × trifluoroacetate, at a net charge of +1", "ligand": {"name": "trifluoroacetate", "as_a_neutral_molecule": "C₂HF₃O₂", "SMILES_without_its_movable_protons,_and_with_its_donors_numbered": "[O-:1]C(C(F)(F)F)=[O:2]"}, "about": "An equilibrium in water at 25 °C and infinite dilution, of the sort that decides what wet etches, cleans and polishes dissolve and keep in solution. A complex here has one central atom, and is given in its lowest form found, with whatever number of bound waters that has. Ions and ligands are crossed to fill series, so many of these species would really precipitate, polymerise or react further, or form too slowly to be seen, and none of that is considered.", "series": ["Binding of C₂F₃O₂⁻, to give M(II) with 1 × trifluoroacetate, at a net charge of +1", "Binding of L, with a charge of −1, to give Ni(II) with 1 × L, at a net charge of +1", "Binding of C₂F₃O₂⁻, to give Ni(II) with n × trifluoroacetate, at a net charge of +2 − n"], "method": {"solvent": "There are two models of the water, both inside a continuum. The fuller one gives each solute 12 explicit outer waters, beyond any that are bound to its centre. The other has no outer waters. The continuum has no hydrogen bonds, and hydrates small or highly charged ions too weakly, so without outer waters a reaction that neutralises charge is often too favourable by many powers of ten.", "structures": "The learned potential OrbMol-v2, with a cheap continuum and corrections from DFT, searched the number of bound waters, the donors, the protons' places, the shape and the conformation. The lowest forms were then relaxed in B3LYP-D4 by PySCF, in C-PCM water with SMD's radii, with def2-SVP on H to F, def2-TZVP on heavier atoms (less the main groups' f functions), and diffuse functions on N, chalcogens and halogens. They were ranked by their free energy in ωB97M-V, the main method, less 8 kJ/mol for each bound water, which is our estimate of its gain from outer waters. The lowest was given outer waters, as were any close second and any likely form with one or two more bound waters, which may last only among outer ones. The lowest of those was then taken, by that method and the potential's vibrations, or by DFT's own where those were in doubt. It's used in every method. The model with no outer waters uses the form from which that cluster was begun, which needn't be its own lowest. Except under its clusters, a species is described below as it is with no outer waters.", "outer_waters": "The learned potential searched about 250 arrangements of the outer waters on that form, and B3LYP-D4 relaxed the whole of the likeliest cluster in which the solute keeps its protons and ligands. Its vibrations are from one-sided differences of DFT's forces, less the potential's estimate of their anharmonic error. A solute X has the chemical potential of X(H₂O)₁₂, less that of (H₂O)₁₂ at a twelfth of the liquid's concentration. One minimum so stands for the liquid's many arrangements. Bound waters may come off as it relaxes, which leaves more than 12 outer ones, and those further ones are subtracted at water's own chemical potential. The solute's conformation isn't searched again among the waters, so it may keep an inner hydrogen bond that they would really open. A free ligand, or an ion with only water's ligands, usually has the mean of two or three independent searches. Any CCSD(T) value with outer waters is ωB97M-V's, plus what CCSD(T) changes in the reaction without them, in which each proton is for this counted as H₃O⁺ less H₂O. There is none if a species has another form among the waters.", "free_energies": "All methods share the terms for nuclear motion: a rigid rotor with B3LYP-D4's unscaled harmonic vibrations, from differences of its forces, with Grimme's free-rotor entropy for modes under about 100 cm⁻¹. Small imaginary wavenumbers, which waters' nearly free turns often give, count as real. The terms include the spin's multiplicity and the symmetry number, which for a complex and its clusters is that of its donors on the nearest ideal polyhedron, halved if it's chiral and its ligand isn't. A linear complex has the whole molecule's, if that is larger. Other forms, conformers and orbital degeneracy aren't counted. Solutes are at 1 mol/L, and water is the pure liquid.", "energies": "Final energies are single points by PySCF, in the def2-TZVPD basis with density fitting, in SMD's continuum of water at 25 °C, with SMD18's radii for Br and I and at least 2 Å for each metal. Elements past Kr have def2's scalar-relativistic core potentials, and there is no other relativity, no spin–orbit coupling and no counterpoise correction. The second continuum is C-PCM, with 1.2 times the van der Waals radii (1.32 Å for H, and at least 2.4 Å for metals) and no surface tensions. The values in a vacuum are on the same structures. There most ions with two or more negative charges don't bind their last electrons, which only the basis holds in. Open shells are unrestricted. Several fillings of the centre's open shell were tried where its levels lie close.", "water": "With outer waters, a water molecule's chemical potential is the step from (H₂O)₁₂ to (H₂O)₁₃, by the means of about 16 searches of each. Without them, it's that of one molecule in the continuum, at 55.34 mol/L.", "properties": "Charges, spins and Wiberg's bond orders are of ωB97M-V's orbitals in SMD, in intrinsic atomic orbitals that are built on the free atoms' Hartree–Fock orbitals. The frontier levels are that calculation's too, where the lowest empty one is often a diffuse state, and the dipole is about the centre of mass.", "tests": "Of 464 species that were searched again with twice the starts, 13 came out over 14 kJ/mol lower with outer waters, which is 2.5 powers of ten in a constant, and 13 as much higher. The largest fall was 25 kJ/mol. Of 925 searches of outer waters on ions that had several, 1 ended over 25 kJ/mol above their middle one, or the lower of two. Such a stray is left out, but wouldn't be noticed in a complex with a ligand, which nearly always has only one. In 189 reactions with no outer waters, ωB97M-V/def2-QZVPPD was 2.9 kJ/mol from the main method on average (4.2% of their free energies' mean size). In 189 reactions with no outer waters, ωB97M-V by Psi4 was 0.9 kJ/mol from the main method on average (1.3% of their free energies' mean size).", "runs": "The runs below include those on rival forms, whose warnings needn't apply to the forms that are used."}, "results": [{"model": "with 12 outer waters", "equation": "[Ni(H₂O)₆]²⁺ + C₂F₃O₂⁻ ⇌ [Ni(C₂F₃O₂)(H₂O)₅]⁺ + H₂O", "known_error": "Against 553 binding constants that were measured, or follow from measured constants, ωB97M-V's values with 12 outer waters were 2.5 powers of ten off on average (50% of their mean size), with a mean error of +1.8. The other methods' average misses were: PBE0-D3(BJ) 3.3, r²SCAN-D4 2.9, CCSD(T) 2.5 (on 131). Between like-charged cases that differ only in the ion or the ligand, the 2741 changes were off by 67% of their measured mean size, and 92% of the 1754 of a power of ten or more had the right sign. Within one oxidation state, the 2708 changes were off by 67% of their measured mean size, and 92% of the 1736 of a power of ten or more had the right sign. The check of ωB97M-V, whose marks were 2 powers of ten, 50% and 85%, was missed. For the 270 with a ligand that we class, like this one, as binding by one donor, the mean error was +0.3, with a standard deviation of 1.9. For the 137 with this case's charges, the mean error was +1.3, with a standard deviation of 2.0. For the 43 with this ion, the mean error was +3.4, with a standard deviation of 2.5. Too few have this ligand to give an error for those.", "scatter": "Independent searches of one solute's outer waters scatter by about 6 kJ/mol, which here is a standard deviation of about 1.3 in the value.", "log₁₀ K of binding": {"ωB97M-V": 2.6, "PBE0-D3(BJ)": 3.8, "r²SCAN-D4": 3.4}, "agreement": "The 3 methods agree in sign, and span 1.2, or 46% of ωB97M-V's value. They share the structures and the model of the water, whose errors aren't in that spread."}, {"model": "with no outer waters", "equation": "[Ni(H₂O)₆]²⁺ + C₂F₃O₂⁻ ⇌ [Ni(C₂F₃O₂)(H₂O)₅]⁺ + H₂O", "known_error": "Against 553 binding constants that were measured, or follow from measured constants, ωB97M-V's values with no outer waters were 9.3 powers of ten off on average (185% of their mean size), with a mean error of +9.3. The other methods' average misses were: PBE0-D3(BJ) 10.0, r²SCAN-D4 10.1, LC-ωPBE-D3(BJ) 10.4, CCSD(T) 9.1 (on 188). Between like-charged cases that differ only in the ion or the ligand, the 2741 changes were off by 121% of their measured mean size, and 93% of the 1754 of a power of ten or more had the right sign. Within one oxidation state, the 2708 changes were off by 120% of their measured mean size, and 93% of the 1736 of a power of ten or more had the right sign. The check of ωB97M-V, whose marks were 2 powers of ten, 50% and 85%, was missed. For the 270 with a ligand that we class, like this one, as binding by one donor, the mean error was +6.9, with a standard deviation of 5.1. For the 137 with this case's charges, the mean error was +7.7, with a standard deviation of 4.2. For the 43 with this ion, the mean error was +9.3, with a standard deviation of 5.4. Too few have this ligand to give an error for those.", "log₁₀ K of binding": {"ωB97M-V": 3.6, "PBE0-D3(BJ)": 3.8, "r²SCAN-D4": 4.2, "LC-ωPBE-D3(BJ)": 3.5}, "agreement": "The 4 methods agree in sign, and span 0.7, or 19% of ωB97M-V's value. They share the structures and the model of the water, whose errors aren't in that spread.", "in_another_continuum": {"ωB97M-V in C-PCM": 6.8}}], "free_energy's_parts_kJ_per_mol": {"ωB97M-V energy in a vacuum": -773.7, "ωB97M-V SMD solvation": 733.7, "B3LYP-D4 nuclear motion, with spin and symmetry": 19.4, "total with no outer waters": -20.6, "ωB97M-V change to the model with outer waters": 5.5, "total with 12 outer waters": -15.1}, "species": [{"species": "[Ni(H₂O)₆]²⁺", "spin": "triplet", "spins_tried": ["triplet"], "ωB97M-V_⟨S²⟩": 2.003, "coordination_number": 6, "shape": "octahedral", "bonds_to_the_centre": [{"donor": "H₂O", "B3LYP-D4_lengths_Å": [2.083, 2.084, 2.085, 2.086, 2.086, 2.088], "ωB97M-V_bond_orders": [0.17, 0.17, 0.17, 0.17, 0.17, 0.16]}], "ωB97M-V_charges_e": {"Ni": 1.42, "H₂O, on average": 0.1}, "ωB97M-V_spin_on_the_centre": 1.78, "most_positive_proton": {"on": "O", "ωB97M-V_charge_e": 0.436, "B3LYP-D4_bond_length_Å": 0.972}, "ωB97M-V_levels_eV": {"highest filled": -11.33, "lowest empty": 0.349}, "ωB97M-V_dipole_D": 3.65, "ωB97M-V_SMD_solvation_energy_kJ_per_mol": -916.6, "B3LYP-D4_zero_point_energy_kJ_per_mol": 390.5, "B3LYP-D4_symmetric_stretch_of_the_bonds_to_the_centre_cm⁻¹": 361, "symmetry_number": 24, "searched": {"relaxations by the learned potential": 264, "constitutions ranked by DFT": 7, "forms that DFT began to relax": 5}, "its_clusters_with_outer_waters": [{"hydrogen_bonds_given_to_the_outer_waters": 12, "hydrogen_bonds_taken_from_them": 6, "ωB97M-V_charge_on_them_e": 0.51, "B3LYP-D4_bonds_to_the_centre_Å": {"H₂O": [2.1, 2.103, 2.104, 2.112, 2.113, 2.114]}, "ωB97M-V_chemical_potential_less_that_with_no_outer_waters_kJ_per_mol": -19.2}, {"hydrogen_bonds_given_to_the_outer_waters": 12, "hydrogen_bonds_taken_from_them": 5, "ωB97M-V_charge_on_them_e": 0.55, "B3LYP-D4_bonds_to_the_centre_Å": {"H₂O": [2.098, 2.099, 2.101, 2.102, 2.119, 2.124]}, "ωB97M-V_chemical_potential_less_that_with_no_outer_waters_kJ_per_mol": -19.9}, {"hydrogen_bonds_given_to_the_outer_waters": 12, "hydrogen_bonds_taken_from_them": 5, "ωB97M-V_charge_on_them_e": 0.56, "B3LYP-D4_bonds_to_the_centre_Å": {"H₂O": [2.079, 2.094, 2.108, 2.108, 2.121, 2.14]}, "ωB97M-V_chemical_potential_less_that_with_no_outer_waters_kJ_per_mol": -19.3}]}, {"species": "C₂F₃O₂⁻", "spin": "singlet", "ωB97M-V_most_negative_donor's_charge_e": -0.73, "ωB97M-V_levels_eV": {"highest filled": -10.246, "lowest empty": 1.077}, "ωB97M-V_dipole_D": 6.32, "ωB97M-V_SMD_solvation_energy_kJ_per_mol": -242.4, "B3LYP-D4_zero_point_energy_kJ_per_mol": 67.6, "symmetry_number": 1, "searched": {"relaxations by the learned potential": 132, "constitutions ranked by DFT": 1, "forms that DFT began to relax": 2}, "its_clusters_with_outer_waters": [{"hydrogen_bonds_given_to_the_outer_waters": 0, "hydrogen_bonds_taken_from_them": 4, "ωB97M-V_charge_on_them_e": -0.23, "ωB97M-V_chemical_potential_less_that_with_no_outer_waters_kJ_per_mol": 12.7}, {"hydrogen_bonds_given_to_the_outer_waters": 0, "hydrogen_bonds_taken_from_them": 4, "ωB97M-V_charge_on_them_e": -0.25, "ωB97M-V_chemical_potential_less_that_with_no_outer_waters_kJ_per_mol": 9.7}, {"hydrogen_bonds_given_to_the_outer_waters": 0, "hydrogen_bonds_taken_from_them": 4, "ωB97M-V_charge_on_them_e": -0.25, "ωB97M-V_chemical_potential_less_that_with_no_outer_waters_kJ_per_mol": 10.7}]}, {"species": "[Ni(C₂F₃O₂)(H₂O)₅]⁺", "spin": "triplet", "spins_tried": ["triplet"], "ωB97M-V_⟨S²⟩": 2.003, "coordination_number": 6, "shape": "octahedral", "opposite_each_other": ["H₂O and H₂O", "H₂O and H₂O", "H₂O and carboxyl O of C₂F₃O₂"], "bonds_to_the_centre": [{"donor": "carboxyl O of C₂F₃O₂", "B3LYP-D4_lengths_Å": [2.059], "ωB97M-V_bond_orders": [0.18]}, {"donor": "H₂O", "B3LYP-D4_lengths_Å": [2.078, 2.089, 2.096, 2.096, 2.098], "ωB97M-V_bond_orders": [0.18, 0.16, 0.16, 0.16, 0.16]}], "ωB97M-V_charges_e": {"Ni": 1.4, "C₂F₃O₂": -0.8, "H₂O, on average": 0.08}, "ωB97M-V_spin_on_the_centre": 1.78, "most_positive_proton": {"on": "O", "ωB97M-V_charge_e": 0.435, "B3LYP-D4_bond_length_Å": 0.972}, "ωB97M-V_levels_eV": {"highest filled": -10.644, "lowest empty": 0.441}, "ωB97M-V_dipole_D": 22.64, "ωB97M-V_SMD_solvation_energy_kJ_per_mol": -394.4, "B3LYP-D4_zero_point_energy_kJ_per_mol": 399.0, "symmetry_number": 4, "searched": {"relaxations by the learned potential": 176, "constitutions ranked by DFT": 10, "forms that DFT began to relax": 9}, "other_forms": [{"form": "[Ni(C₂F₃O₂)(H₂O)₄]⁺", "spin": "triplet", "shape": "octahedral", "donors": {"carboxyl O of C₂F₃O₂": 2, "H₂O": 4}, "free_energy_above_it_with_no_outer_waters_kJ_per_mol": {"ωB97M-V": 19.7, "PBE0-D3(BJ)": 20.8, "r²SCAN-D4": 22.5, "LC-ωPBE-D3(BJ)": 17.2}}], "B3LYP-D4_harmonic_wavenumbers_cm⁻¹": "21 23 34 46 60 82 84 111 114 123 129 143 148 157 167 179 184 212 272 276 290 319 340 350 358 406 431 452 462 470 476 480 516 581 598 603 607 608 634 721 797 826 929 1099 1149 1205 1471 1575 1578 1584 1584 1592 1692 3293 3746 3747 3748 3749 3793 3820 3820 3822 3822", "B3LYP-D4_atoms_Å": "Ni 0.000 0.000 0.000; O 1.279 -1.555 -0.428; C 1.238 -2.721 0.043; C 2.318 -3.666 -0.573; F 2.316 -4.883 -0.015; F 2.108 -3.824 -1.896; F 3.552 -3.149 -0.422; O 0.474 -3.198 0.895; O -1.235 1.673 0.265; O 1.348 0.730 1.429; O -1.347 -0.746 -1.425; O -1.027 -1.064 1.460; O 1.024 1.084 -1.463; H -0.581 -1.952 1.443; H -0.956 2.247 0.998; H -2.159 1.444 0.459; H 1.801 1.543 1.149; H 0.944 0.944 2.286; H -2.134 -1.148 -1.022; H -1.689 -0.070 -2.033; H -0.899 -0.716 2.357; H 0.474 1.717 -1.952; H 1.439 0.523 -2.139", "its_clusters_with_outer_waters": [{"hydrogen_bonds_given_to_the_outer_waters": 9, "hydrogen_bonds_taken_from_them": 5, "ωB97M-V_charge_on_them_e": 0.34, "B3LYP-D4_bonds_to_the_centre_Å": {"carboxyl O of C₂F₃O₂": [2.067], "H₂O": [2.083, 2.091, 2.112, 2.115, 2.129]}, "ωB97M-V_chemical_potential_less_that_with_no_outer_waters_kJ_per_mol": -11.9}], "the_first_cluster's_B3LYP-D4_atoms_Å": "Ni 0.000 0.000 0.000; O 1.266 -1.633 -0.038; C 1.389 -2.548 0.808; C 2.564 -3.541 0.541; F 2.081 -4.710 0.067; F 3.445 -3.077 -0.354; F 3.239 -3.816 1.671; O 0.697 -2.796 1.811; O -1.168 1.731 -0.107; O 1.279 0.906 1.372; O -1.371 -0.935 -1.335; O -1.061 -0.800 1.646; O 1.057 0.671 -1.701; H -0.518 -1.601 1.872; H -0.786 2.526 0.355; H -2.097 1.645 0.223; H 1.689 1.772 1.102; H 0.756 1.107 2.184; H -2.218 -1.125 -0.864; H -1.589 -0.290 -2.038; H -0.969 -0.179 2.412; H 0.379 1.031 -2.316; H 1.464 -0.097 -2.195; O -1.331 1.475 -2.840; H -1.661 2.105 -3.497; H -1.453 1.890 -1.958; O -3.428 -1.218 0.443; H -2.669 -1.220 1.077; H -3.980 -1.984 0.661; O 2.079 -1.397 -3.069; H 1.354 -2.063 -2.971; H 2.120 -1.200 -4.017; O -3.723 1.463 0.797; H -4.420 1.881 0.270; H -3.832 0.488 0.681; O -0.517 1.160 3.425; H -1.303 1.767 3.363; H -0.371 0.989 4.367; O 3.714 -0.259 2.005; H 3.642 -0.804 2.803; H 2.791 0.021 1.802; O 4.652 2.333 2.274; H 4.388 1.380 2.273; H 4.656 2.594 3.207; O -2.746 2.642 3.111; H -2.604 3.575 2.891; H -3.151 2.248 2.304; O -0.153 3.922 1.110; H 0.822 3.783 1.090; H -0.396 3.867 2.047; O 2.505 3.244 0.812; H 2.770 3.124 -0.133; H 3.305 3.035 1.354; O 3.035 2.615 -1.780; H 2.771 3.264 -2.449; H 2.330 1.925 -1.798; O -0.030 -3.068 -2.543; H -0.544 -3.366 -3.308; H -0.585 -2.376 -2.114"}], "run_times": ["a search by a learned potential (OrbMol-v2, with a cheap continuum), with single points by B3LYP-D4 in C-PCM water in PySCF, 3 runs (3 to 19 atoms): 18 to 114 s each on 8 vCPUs (AMD EPYC, Intel Xeon).", "relaxation of the likeliest forms by B3LYP-D4 in C-PCM water, in PySCF (19 atoms): 481 s on 8 vCPUs (AMD EPYC).", "a search by a learned potential (OrbMol-v2, with a cheap continuum), with single points and forces by B3LYP-D4 in C-PCM water in PySCF, 2 runs (19 to 23 atoms): 189 to 716 s each on 8 vCPUs (AMD EPYC).", "relaxation of the likeliest forms by B3LYP-D4 in C-PCM water, in PySCF, 2 runs (3 to 7 atoms): 17 to 52 s each on 4 vCPUs (AMD EPYC).", "vibrations by B3LYP-D4 in C-PCM water, in PySCF, 2 runs (3 to 7 atoms): 5 to 68 s each on 4 vCPUs (AMD EPYC).", "def2-TZVPD single points in PySCF, in four functionals in SMD water, and in ωB97M-V also in C-PCM and a vacuum, 11 runs (3 to 23 atoms): 11 to 1,786 s each on 4 vCPUs (AMD EPYC, Intel Xeon).", "vibrations by B3LYP-D4 in C-PCM water, in PySCF, 3 runs (19 to 23 atoms): 258 to 935 s each on 16 vCPUs (AMD EPYC).", "a search of outer waters by a learned potential (OrbMol-v2, with a cheap continuum), 7 runs (43 to 59 atoms): 445 to 1,250 s each on 32 vCPUs (AMD EPYC, Intel Xeon).", "relaxation with outer waters by B3LYP-D4 in C-PCM water, in PySCF, 6 runs (43 to 55 atoms): 637 to 1,260 s each on 16 vCPUs (AMD EPYC, Intel Xeon).", "vibrations with outer waters by B3LYP-D4 in C-PCM water, in PySCF, 17 runs (43 to 59 atoms): 1,375 to 3,067 s each on 32 vCPUs (AMD EPYC, Intel Xeon).", "def2-TZVPD single points in PySCF, in three functionals in SMD water, 6 runs (43 to 55 atoms): 698 to 1,486 s each on 16 vCPUs (AMD EPYC, Intel Xeon).", "relaxation of the likeliest forms by B3LYP-D4 in C-PCM water, in PySCF (23 atoms): 1,575 s on 16 vCPUs (Intel Xeon).", "relaxation with outer waters by B3LYP-D4 in C-PCM water, in PySCF (59 atoms): 2,059 s on 32 vCPUs (AMD EPYC).", "def2-TZVPD single points in PySCF, in three functionals in SMD water (59 atoms): 1,165 s on 32 vCPUs (Intel Xeon)."]}